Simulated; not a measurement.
{"formula": "C16H22CuN4O10", "space_group": "P-1", "property": "relaxed structure and formation energy", "method": {"name": "r²SCAN+rVV10", "program": "dft", "known_error": "On molecular and organic crystals with hydrogen in our tests, none with a Hubbard U, it put 14 formation energies 0.1 eV per atom below their measured enthalpies, and made volumes 5% too small, on average. Its competing phases and elements may have used any of our builds. Put on one zero, their energies agreed within 0.13 meV per atom in nine of ten, but about one magnetic run in fifty ended in another state."}, "notes": ["The hull is built from a list of measured and predicted phases of these elements, in the same method. Most of those were relaxed by a learned potential and then loosely by DFT, which in a few left the potential's cell as it was.", "In our tests the cohesive energies of 22 transition metals missed by 0.4 eV per atom on average, and a compound carries its elements' errors in proportion.", "The formation energy leaves out zero-point energy, which matters with so much hydrogen, and in our tests those of compounds rich in N–H bonds lay 0.06 to 0.19 eV per atom below their measured enthalpies.", "The cohesive energy is relative to free atoms, and not to free molecules.", "An organic compound can lie far above the hull and still keep, since its bonds change only over high barriers.", "The groups are judged by their atoms' distances, and leave out bonds to metals.", "A label such as N1 counts that element's sites, in the structure's order.", "The formation energy is relative to N₂ molecules, H₂ molecules, fcc Cu, graphite and O₂ molecules.", "Our list of phases has no other structure of this formula, so none was compared.", "r²SCAN binds monovalent Cu in oxides too weakly against divalent Cu and the metal, by about 0.1 eV for each Cu atom in our test against measurement. So it makes Cu₂O unstable against CuO and Cu, though the real one is stable.", "Without a U, the gap in r²SCAN+rVV10 of a compound with moments on an open d shell can be several times too narrow.", "r²SCAN+rVV10 can choose the wrong magnetic order, or give one to a crystal that really has none."], "caution": "Some of these results are doubtful; see the notes after them.", "values": {"formation_energy_eV_per_atom": -0.509, "energy_above_hull_meV_per_atom": 146, "cohesive_energy_eV_per_atom": 4.78, "band_gap_eV": 2.05, "gap_is_direct": false, "least_direct_gap_eV": 2.28, "density_g_per_cm3": 1.81, "volume_Å3_per_atom": 8.53, "magnetic_order": "ferromagnetic", "kind_of_order_is_decided_in_this_method": false, "net_moment_μB_per_formula_unit": 1.0, "covalent_groups_of_non_metals_per_formula_unit": {"C5H7N2": 2, "C3H2O4": 2, "H2O": 2}, "dimensions_of_bonding": 0, "is_polar": false, "nearest_neighbours_Å": {"H–O": 0.97, "N–H": 1.02, "H–C": 1.08, "C–O": 1.25, "N–C": 1.33, "Cu–O": 1.92}, "neighbours": {"N1": "1 H at 1.04 Å and 2 C at 1.35 and 1.36 Å (C–N–C 123°)", "N2": "2 H at 1.02 Å (120° apart) and 1 C at 1.33 Å", "H1, H2, H3, H5, H6 and H10": "1 C at 1.08 to 1.10 Å", "H4": "1 N at 1.04 Å, facing 1 O at 1.69 Å (N–H···O 172°)", "H7": "1 N at 1.02 Å, facing 1 O at 1.88 Å (N–H···O 164°)", "H8": "1 N at 1.02 Å, facing 1 O at 2.16 Å (N–H···O 163°)", "H9 and H11": "1 O at 0.97 to 0.98 Å, facing 1 O at 1.78 to 1.96 Å (O–H···O 160 to 167°)", "Cu": "6 O (2 at 1.92, 2 at 1.94 and 2 at 2.64 Å) [CuO₄ square]", "C1 and C8": "2 O at 1.25 to 1.28 Å (121 to 122° apart) and 1 C at 1.51 to 1.52 Å", "C2": "1 H at 1.08 Å, 1 N at 1.35 Å and 1 C at 1.37 Å (N–C–C 120°)", "C3, C5 and C6": "1 H at 1.08 to 1.09 Å and 2 C at 1.37 to 1.41 Å (C–C–C 118 to 121°)", "C4": "2 H at 1.09 and 1.10 Å (107° apart) and 2 C at 1.51 and 1.52 Å (C–C–C 119°)", "C7": "2 N at 1.33 and 1.36 Å and 1 C at 1.41 Å", "O1 and O2": "1 C at 1.27 to 1.28 Å and 1 Cu at 1.92 to 1.94 Å (C–O–Cu 125 to 126°)", "O3 and O5": "1 C at 1.25 Å", "O4": "2 H at 0.97 and 0.98 Å (107° apart) and 1 Cu at 2.64 Å"}, "shortest_distances_of_other_pairs_Å": {"Cu–C": 2.86}, "lowest_mixture_of_other_formulas": [{"formula": "(NH4)4(CO3)(HCO3)2·H2O", "space_group": "Fmm2", "share_of_atoms": 0.349, "formation_energy_eV_per_atom": -0.915, "structure_is_from": "the Materials Project"}, {"formula": "(NH4)2CO3·H2O", "space_group": "Pnma", "share_of_atoms": 0.321, "formation_energy_eV_per_atom": -0.855, "structure_is_from": "OQMD"}, {"formula": "C", "share_of_atoms": 0.255}, {"formula": "H2O", "space_group": "R-3", "share_of_atoms": 0.057, "formation_energy_eV_per_atom": -1.067, "structure_is_from": "the Materials Project"}, {"formula": "Cu", "share_of_atoms": 0.019}], "energy_above_that_mixture_meV_per_atom": 146}, "structure": {"cell": {"a": 6.793, "b": 7.878, "c": 9.432, "alpha": 96.72, "beta": 108.7, "gamma": 104.4}, "sites": [["N", "2i", 0.2378, 0.1586, 0.6778], ["N", "2i", 0.277, 0.9276, 0.5264], ["H", "2i", 0.0791, 0.6003, 0.9154], ["H", "2i", 0.2051, 0.3566, 0.8216], ["H", "2i", 0.2054, 0.5663, 0.6379], ["H", "2i", 0.2252, 0.0772, 0.7558], ["H", "2i", 0.2362, 0.4557, 0.3881], ["H", "2i", 0.2717, 0.151, 0.3316], ["H", "2i", 0.3107, 0.8701, 0.6191], ["H", "2i", 0.2783, 0.8674, 0.4256], ["H", "2i", 0.3042, 0.4435, 0.1643], ["H", "2i", 0.36, 0.6318, 0.0047], ["H", "2i", 0.4058, 0.2892, 0.1374], ["Cu", "1a", 0, 0, 0], ["C", "2i", 0.214, 0.7585, 0.1395], ["C", "2i", 0.2201, 0.3239, 0.7116], ["C", "2i", 0.2191, 0.4341, 0.6099], ["C", "2i", 0.236, 0.7003, 0.9872], ["C", "2i", 0.2368, 0.3702, 0.4705], ["C", "2i", 0.2574, 0.2025, 0.4379], ["C", "2i", 0.259, 0.0927, 0.5459], ["C", "2i", 0.2765, 0.8388, 0.8939], ["O", "2i", 0.1419, 0.8902, 0.1602], ["O", "2i", 0.1796, 0.9591, 0.8864], ["O", "2i", 0.2645, 0.6705, 0.2399], ["O", "2i", 0.2758, 0.3278, 0.0994], ["O", "2i", 0.3968, 0.8287, 0.8194]], "relaxed_in": "r²SCAN+rVV10", "before_relaxation": {"source": "a measured one from the Crystallography Open Database", "space_group": "P-1", "cell": {"a": 6.995, "b": 7.887, "c": 9.556, "alpha": 96.3, "beta": 108.47, "gamma": 104.09}, "sites": [["N", "2i", 0.235, 0.1539, 0.6762], ["N", "2i", 0.2761, 0.9251, 0.5269], ["H", "2i", 0.104, 0.6043, 0.9289], ["H", "2i", 0.2044, 0.3594, 0.8023], ["H", "2i", 0.2075, 0.5468, 0.6322], ["H", "2i", 0.2205, 0.0924, 0.7321], ["H", "2i", 0.2375, 0.443, 0.4012], ["H", "2i", 0.2695, 0.1591, 0.3476], ["H", "2i", 0.2735, 0.8612, 0.5966], ["H", "2i", 0.291, 0.8805, 0.4438], ["H", "2i", 0.299, 0.413, 0.153], ["H", "2i", 0.3522, 0.6482, 0.0109], ["H", "2i", 0.384, 0.288, 0.13], ["Cu", "1a", 0, 0, 0], ["C", "2i", 0.2131, 0.7605, 0.141], ["C", "2i", 0.2176, 0.3201, 0.7092], ["C", "2i", 0.2191, 0.4302, 0.6097], ["C", "2i", 0.2339, 0.7011, 0.9905], ["C", "2i", 0.2379, 0.368, 0.4726], ["C", "2i", 0.2569, 0.2004, 0.4405], ["C", "2i", 0.2575, 0.09, 0.5474], ["C", "2i", 0.2698, 0.8374, 0.895], ["O", "2i", 0.1389, 0.8905, 0.1586], ["O", "2i", 0.1728, 0.9563, 0.8854], ["O", "2i", 0.2666, 0.675, 0.241], ["O", "2i", 0.2761, 0.3174, 0.104], ["O", "2i", 0.3854, 0.8253, 0.8211]]}}, "measured": ["Measured at 150 K: a = 6.995 Å, b = 7.887 Å, c = 9.556 Å, α = 96.30°, β = 108.47° and γ = 104.09° (Choudhury et al., Crystal Growth & Design, 2008; COD 4503761). The relaxed volume is 4.8% smaller. In the measured cell, the relaxed fractional coordinates put every atom but H within 0.10 Å of its measured place, and every H within 0.27 Å. A measured place of H is often rough, above all where it was found with X-rays, which hardly see H and put it too near the atom that it is bonded to."], "notes_on_the_results": {"notes": ["DFT reaches this structure both by itself and after a learned potential has taken the relaxation's first steps. No distortion of lower symmetry was looked for, except any that an order of spins or orbitals brings, so the crystal may be unstable against one.", "The lowest orders that were compared lie within 1 meV per magnetic atom of each other, so in this method the crystal would order only below about 10 K, if at all, unless other pairs of spins couple more strongly.", "The strongest bonds, judged by their lengths, form separate CuH₄C₆O₈, C₅H₇N₂ and H₂O groups, and the shortest contact between those is H–O at 1.69 Å. Between atoms other than H it is Cu–O at 2.64 Å.", "The magnetic order is undecided, since the lowest states are too close to rank with confidence.", "The band gap runs from the top of the valence bands at the zone-boundary point k = (−0.5, 0.5, 0.5) in the majority spin to the bottom of the conduction bands at the zone-boundary point k = (0, 0.5, 0) in the other. The least direct gap within one spin lies at the zone-boundary point k = (0.5, 0, −0.5). Here k is in the reciprocal axes of the conventional cell."]}, "run_times": {"relaxation_and_ground_state": ["The learned potential PET-MAD, first guess at the structure, which DFT may not use (53 atoms): 59 s on 4 vCPUs (AMD EPYC).", "r²SCAN+rVV10 single point, 17 runs: from 7 s (53 atoms, 18 k-points, light settings) to 15 s (106 atoms, 12 k-points, spin-polarised, light settings) on 16 vCPUs, summing to 3.2 min.", "r²SCAN+rVV10 relaxation, 6 runs (spin-polarised): from 16 s (53 atoms, 24 k-points, 2 steps) to 60 s (106 atoms, 48 k-points, 2 steps) on 16 vCPUs, summing to 4.2 min.", "r²SCAN+rVV10 single point with band energies, 3 runs (53 atoms, 96 k-points, spin-polarised): from 45 s (bands at 90 k-points) to 87 s (bands at 15 k-points) on 16 vCPUs, summing to 3.0 min.", "Together these used 2.9 vCPU-hours."]}}